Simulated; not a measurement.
{"material": "amorphous In₅₀Sn₂₄Zn₁₇Al₉ oxide", "family": "amorphous oxide semiconductors", "design": {"base": "In", "second": "Zn", "second_percent": 17, "third": "Sn", "third_percent": 24, "fourth": "Al", "fourth_percent": 9}, "nominal_atomic_percent": {"Al": 3.55, "In": 19.72, "O": 60.55, "Sn": 9.47, "Zn": 6.71}, "method": "One cell of this glass, which learned potentials quenched from the melt and DFT then relaxed. One cell's values scatter about the glass's. Springs kept the hot anions from pairing. So fast a quench leaves more disorder than a real glass has, and the composition may really crystallise or unmix. VASP then calculated the cells in r²SCAN+rVV10 at one k-point, without spin. A cell counts as relaxed if no force is over 0.15 eV/Å. A learned potential proposes how the ions follow a strain or a field, and directions in which it slides are pinned. That can leave one cell's modulus a fifth too high. The moduli are Voigt's averages, an upper bound. Neighbours are counted within 1.32 times the cation's usual distance to its three nearest anions, and their means are over the cations. The mean bond length averages each kind of bond's median. The formation energy is from the elements' crystals and molecules, whose runs had their own cutoff and k-meshes, with no correction. The electrons' responses are plain r²SCAN's. The spectrum is of independent electrons on a finer mesh, with the empty bands raised by HSE06's shift. Tauc's line is fitted where α is 30,000 to 200,000 per cm, and no gap is given where it ends well below the cells' lowest transitions. The index is at 633 nm, from ε∞ in a finite field, with that spectrum's dispersion.", "check_against_measurements": {"summary": "Against measurements on dense films and bulk glasses of oxides and oxynitrides, this method's mean error, and its root-mean-square error in a change, were: density 1% low and 5% (45 cases); Young's modulus 18% low and 21% (29 cases); index 1% high and 3% (34 cases); dielectric constant κ 3% low and 37% (76 cases); Tauc gap 13% low and 23% (31 cases, and 1 with no value). Over amorphous materials of all sorts, they were 1% high and 2% for 50 bond lengths, and 1% high and 13% for 53 coordination numbers. No formation energy or thermal conductivity was compared.", "properties": {"density": {"bar": "met", "least_change_taken_as_resolved": "12%"}, "Young's modulus": {"bar": "missed, with an error in a change of 21% (23% among films), against a bar of 11% and 64% for predicting no change", "least_change_taken_as_resolved": "26%"}, "refractive index": {"bar": "missed, with an error in a change of 4.1% among films, against a bar of 3.5% and 19% for predicting no change", "least_change_taken_as_resolved": "7%"}, "dielectric constant κ": {"bar": "missed, with an error in a change of 37% (45% among films), against a bar of 15% and 90% for predicting no change", "least_change_taken_as_resolved": "57%"}, "mean bond length": {"bar": "missed, with an error in a change of 2.7% among films, against a bar of 2% and 22% for predicting no change", "least_change_taken_as_resolved": "4%"}, "mean coordination number": {"bar": "missed, with an error in a change of 13% (15% among films), against a bar of 10% and 69% for predicting no change", "least_change_taken_as_resolved": "17%"}}}, "atoms_in_the_cell": {"Al": 4, "In": 20, "O": 60, "Sn": 9, "Zn": 6}, "density_g_per_cm3": 6.334, "youngs_modulus_gpa": 106.948, "mean_coordination": 5.282, "mean_bond_length_angstrom": 2.077, "formation_energy_ev_per_atom": -1.884, "bulk_modulus_gpa": 107.544, "shear_modulus_gpa": 40.078, "failures": [], "structure_from_the_learned_potential": {"cubic_cell_side_angstrom": 10.828, "positions_angstrom": {"Al": [[6.517, 1.319, 9.694], [7.722, 1.109, 1.992], [2.558, 0.364, 0.901], [0.594, 4.768, 3.973]], "In": [[4.951, 9.834, 2.25], [2.445, 7.695, 0.828], [7.766, 0.259, 6.436], [0.062, 2.119, 5.453], [0.061, 10.119, 2.976], [3.405, 4.809, 5.285], [10.013, 7.602, 9.642], [10.798, 2.041, 1.249], [2.511, 4.219, 0.922], [0.017, 9.935, 6.529], [5.961, 8.301, 4.733], [10.365, 5.699, 1.288], [9.392, 0.026, 9.284], [6.708, 3.333, 7.374], [5.487, 3.053, 1.358], [7.884, 8.562, 1.302], [6.936, 6.023, 10.043], [2.148, 9.944, 8.548], [8.354, 4.071, 3.288], [5.264, 6.057, 2.276]], "O": [[4.002, 3.193, 10.751], [5.289, 6.803, 5.97], [3.359, 8.113, 9.191], [6.003, 8.021, 2.685], [2.899, 5.522, 7.399], [6.388, 4.881, 0.906], [1.153, 0.871, 4.049], [9.656, 0.456, 5.484], [4.209, 10.546, 8.04], [0.862, 3.708, 10.526], [10.118, 3.554, 4.241], [1.462, 6.009, 5.037], [3.648, 6.038, 0.888], [7.859, 7.842, 5.432], [7.227, 1.935, 0.389], [2.423, 0.65, 9.996], [0.897, 10.721, 1.198], [9.904, 5.884, 3.428], [5.298, 5.507, 8.731], [3.969, 9.276, 4.3], [1.972, 2.234, 1.671], [0.648, 7.062, 0.178], [5.188, 3.995, 5.897], [8.041, 4.173, 9.008], [2.078, 10.547, 6.484], [2.633, 2.812, 8.179], [1.703, 8.401, 2.664], [7.985, 4.635, 6.306], [9.411, 0.927, 2.304], [0.154, 5.771, 8.604], [6.936, 10.396, 2.031], [10.528, 3.242, 7.322], [7.079, 2.046, 5.809], [6.926, 2.417, 2.928], [4.228, 3.423, 3.062], [1.205, 4.965, 2.336], [4.081, 1.417, 4.982], [5.526, 2.475, 8.806], [9.383, 3.791, 1.429], [9.967, 1.875, 10.123], [3.599, 9.444, 0.64], [10.11, 6.539, 6.289], [8.912, 9.595, 7.498], [0.623, 8.464, 8.128], [2.759, 7.904, 6.405], [8.378, 6.735, 8.539], [6.221, 7.945, 0.017], [0.372, 8.677, 4.878], [6.837, 5.399, 3.591], [8.693, 6.672, 0.458], [9.136, 9.302, 10.539], [0.347, 0.503, 8.245], [1.857, 3.468, 4.675], [3.798, 6.342, 3.827], [5.859, 8.313, 8.106], [9.294, 8.693, 2.91], [5.526, 0.104, 10.39], [3.819, 0.707, 2.169], [6.011, 10.119, 5.751], [7.711, 0.976, 8.497]], "Sn": [[0.797, 2.5, 8.907], [4.014, 10.549, 5.991], [4.34, 6.981, 7.698], [5.047, 9.171, 9.746], [1.185, 6.681, 7.098], [2.462, 7.789, 4.36], [9.573, 7.489, 4.522], [9.367, 5.064, 7.633], [2.79, 1.964, 3.518]], "Zn": [[3.841, 1.485, 8.98], [3.968, 4.1, 8.939], [8.591, 3.274, 10.565], [7.668, 8.098, 7.388], [6.511, 5.462, 5.446], [5.674, 2.535, 4.563]]}}, "structure_relaxed_by_dft": {"cubic_cell_side_angstrom": 10.815, "positions_angstrom": {"Al": [[6.525, 1.323, 9.664], [7.706, 1.096, 1.989], [2.545, 0.39, 0.901], [0.6, 4.755, 3.975]], "In": [[4.925, 9.82, 2.257], [2.435, 7.705, 0.801], [7.774, 0.25, 6.394], [0.098, 2.1, 5.469], [0.062, 10.096, 2.982], [3.423, 4.799, 5.28], [9.985, 7.597, 9.629], [10.771, 2.036, 1.28], [2.516, 4.214, 0.92], [0.013, 9.909, 6.52], [5.945, 8.288, 4.723], [10.348, 5.681, 1.284], [9.382, 0.039, 9.274], [6.724, 3.307, 7.347], [5.483, 3.021, 1.342], [7.859, 8.544, 1.309], [6.928, 6.007, 10.031], [2.133, 9.951, 8.548], [8.349, 4.039, 3.333], [5.252, 6.026, 2.277]], "O": [[3.996, 3.171, 10.726], [5.276, 6.799, 5.972], [3.339, 8.096, 9.19], [5.978, 8.001, 2.675], [2.895, 5.513, 7.405], [6.362, 4.857, 0.892], [1.164, 0.869, 4.034], [9.661, 0.443, 5.447], [4.196, 10.539, 8.039], [0.864, 3.743, 10.51], [10.13, 3.519, 4.238], [1.466, 5.997, 5.034], [3.627, 6.039, 0.897], [7.843, 7.83, 5.425], [7.232, 1.916, 0.38], [2.391, 0.684, 9.984], [0.891, 10.701, 1.199], [9.895, 5.858, 3.432], [5.298, 5.503, 8.719], [3.953, 9.273, 4.301], [1.965, 2.23, 1.662], [0.619, 7.089, 0.201], [5.199, 3.981, 5.898], [8.033, 4.157, 8.983], [2.067, 10.547, 6.472], [2.626, 2.812, 8.158], [1.724, 8.403, 2.654], [8.007, 4.609, 6.263], [9.39, 0.904, 2.323], [0.154, 5.766, 8.606], [6.912, 10.376, 2.05], [10.538, 3.253, 7.313], [7.096, 2.036, 5.772], [6.909, 2.406, 2.916], [4.218, 3.449, 3.044], [1.204, 4.952, 2.335], [4.084, 1.417, 4.97], [5.529, 2.479, 8.786], [9.362, 3.775, 1.451], [9.965, 1.875, 10.132], [3.586, 9.463, 0.624], [10.107, 6.528, 6.283], [8.9, 9.586, 7.489], [0.622, 8.456, 8.131], [2.753, 7.903, 6.405], [8.357, 6.72, 8.518], [6.2, 7.931, 0.016], [0.372, 8.66, 4.862], [6.834, 5.385, 3.588], [8.671, 6.654, 0.458], [9.08, 9.293, 10.514], [0.336, 0.518, 8.221], [1.867, 3.462, 4.677], [3.803, 6.336, 3.832], [5.841, 8.312, 8.105], [9.28, 8.669, 2.903], [5.538, 0.109, 10.364], [3.833, 0.734, 2.151], [6.003, 10.105, 5.752], [7.72, 1.008, 8.455]], "Sn": [[0.803, 2.504, 8.914], [4.006, 10.542, 5.99], [4.331, 6.973, 7.7], [5.028, 9.163, 9.743], [1.186, 6.675, 7.101], [2.457, 7.773, 4.353], [9.556, 7.467, 4.513], [9.358, 5.057, 7.623], [2.794, 1.972, 3.51]], "Zn": [[3.844, 1.503, 8.995], [3.96, 4.101, 8.91], [8.582, 3.286, 10.561], [7.644, 8.093, 7.382], [6.522, 5.479, 5.455], [5.676, 2.534, 4.544]]}}, "run_times": ["melt and quench on the learned potential PET-MAD-S 1.6 (with VASP's single points, to correct its pressure), 6 runs (96 to 101 atoms): 1,636 to 3,009 s each on 16 vCPUs (AMD EPYC, Intel Xeon).", "r²SCAN+rVV10 relaxation in VASP, 6 runs (96 to 101 atoms): 564 to 4,850 s each on 16 vCPUs (AMD EPYC, Intel Xeon).", "r²SCAN response to a field in VASP, 4 runs (97 to 101 atoms): 1,037 to 3,829 s each on 16 vCPUs (AMD EPYC).", "r²SCAN+rVV10 force constants in VASP, 4 runs (97 to 101 atoms): 691 to 2,267 s each on 16 vCPUs (AMD EPYC).", "r²SCAN+rVV10 elastic constants in VASP, 6 runs (96 to 101 atoms): 1,660 to 3,595 s each on 16 vCPUs (AMD EPYC, Intel Xeon).", "HSE06 levels in VASP, 4 runs (97 to 101 atoms): 169 to 406 s each on 16 vCPUs (AMD EPYC, Intel Xeon).", "r²SCAN optical spectrum in VASP, 4 runs (97 to 101 atoms): 930 to 1,235 s each on 16 vCPUs (AMD EPYC, Intel Xeon)."]}